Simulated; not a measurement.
{"formula": "CoNiAl2", "space_group": "P4/mmm", "property": "surface energy and work function", "of": {"face": "(1 0 0)", "termination": "half a plane of Al, with CoNi at 1.43 Å beneath it as cut"}, "method": {"name": "r²SCAN on a slab", "program": "dft", "known_error": "In our r²SCAN tests on four faces of Fe and Ni, work functions were 0.25 to 1.0 eV too low, and Fe's mean surface energy matched measurement; other magnets' are untested."}, "notes": ["The slab was started in the crystal's magnetic order, and no other was tried at the face.", "The surface stress is rough: in our test on one face of a metal, it went from 0.8 to 1.9 N/m with the mesh and the thickness.", "The moments are sizes, for each element's outermost atoms, however deep those lie. Each is within a sphere whose radius is about 0.4 of its atom's shortest bond, so a change in that bond at the face changes the value by that alone.", "The cut leaves half of one plane on each side, and a face that ends in a whole plane can have very different values.", "The slab is bare and stoichiometric. A learned potential (PET-OMat) chose its cut and starting positions, from which r²SCAN relaxed it. A reconstruction may have been missed, and no other thickness was tried.", "The remaining notes are on the crystal's structure and ground state.", "r²SCAN can give a metal moments that are too large, or that the real one lacks, and can choose the wrong order."], "values": {"surface_energy_J_per_m2": 2.76, "work_function_eV": 4.17, "tensile_surface_stress_averaged_over_directions_N_per_m": 2.8, "outer_atoms_move_out_from_slab_middle_A": {"Al": -0.16}, "moment_within_spheres_of_topmost_atoms_μB": {"Co": 0.88}, "their_moment_within_spheres_in_the_crystal_μB": {"Co": 0.77}}, "structure": {"cell": {"a": 2.869, "c": 5.641}, "sites": [["Co", "1a", 0, 0, 0], ["Ni", "1b", 0, 0, 0.5], ["Al", "2h", 0.5, 0.5, 0.2446]], "relaxed_in": "r²SCAN", "starting_structure": "a calculated one from the Materials Project", "slab": {"atoms": 16, "thickness_A": 11.5, "surface_cell": {"a": 2.87, "b": 5.64, "gamma": 90.0}}}, "ground_state": {"method": "r²SCAN", "program": "dft", "energy_above_hull_meV_per_atom": 0, "magnetic_order": "ferromagnetic"}, "notes_on_the_results": {"notes": ["The cut breaks 24.7 Al–Al (2.76 to 2.88 Å), 24.7 Co–Al (2.45 Å), 24.7 Ni–Al (2.49 Å), 6.2 Co–Co (2.87 Å) and 6.2 Ni–Ni (2.87 Å) bonds per nm², for the two new faces together.", "Another cut of this face gives 2.7 J/m², as the mean of its two sides."]}, "run_times": {"this_property": ["The learned potential PET-OMat, first guess at the structure, which DFT may not use (4 atoms): 13 s on 4 vCPUs (Intel Xeon).", "The learned potential PET-OMat, screening and relaxations of candidate slabs, 3 runs (at most 96 atoms): from 23 s (1 face) to 2.1 min (14 faces) on 16 vCPUs (AMD EPYC), summing to 2.9 min.", "r²SCAN relaxation in a fixed cell, 5 runs (spin-polarised, cell with vacuum): from 20 s (12 atoms, 169 k-points, 5 steps) to 44 s (24 atoms, 65 k-points, 5 steps) on 16 vCPUs (AMD EPYC), summing to 2.6 min.", "r²SCAN single point, 6 runs (spin-polarised): from 18 s (12 atoms, 361 k-points, cell with vacuum) to 46 s (24 atoms, 190 k-points, cell with vacuum) on 16 vCPUs (AMD EPYC), summing to 3.4 min.", "r²SCAN single point, 3 runs (4 atoms, spin-polarised): from 20 s (4,332 k-points) to 50 s (4,389 k-points) on 4 vCPUs (AMD EPYC), summing to 1.7 min.", "Together these used 2.5 vCPU-hours.", "These runs were for 5 cuts of its faces together."]}}